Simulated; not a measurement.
{"formula": "LaYAg2", "space_group": "P4/mmm", "property": "magnetic ground state among collinear orders", "method": {"name": "r²SCAN", "program": "dft", "known_error": "On metals with no moment on V to Ni or in an f shell in our tests, it told rightly whether a magnet has a net moment or is an antiferromagnet in 4 of 7, gave moments to 7 of 18 that have no magnetic order, and made weak magnets' moments several times too large. Its competing phases and elements may have used any of our builds. Put on one zero, their energies agreed within 0.13 meV per atom in nine of ten, but about one magnetic run in fifty ended in another state."}, "caution": "Some of these results are doubtful; see the notes after them.", "values": {"magnetic_order": "none", "kind_of_order_is_decided_in_this_method": true, "net_moment_μB_per_formula_unit": 0.0}, "structure": {"cell": {"a": 5.282, "c": 3.694}, "sites": [["La", "1a", 0, 0, 0], ["Y", "1c", 0.5, 0.5, 0], ["Ag", "2e", 0, 0.5, 0.5]], "relaxed_in": "r²SCAN", "starting_structure": "a calculated one from the Alexandria database"}, "ground_state": {"method": "r²SCAN", "program": "dft", "energy_above_hull_meV_per_atom": 22}, "notes_on_the_results": {"notes": ["Another structure of this formula, one from Alexandria in space group P4/mmm too but with its atoms arranged differently, lies 15 meV per atom below the crystal.", "No lower state came from starting with parallel or opposed spins."]}}